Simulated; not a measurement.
{"formula": "MnPt2Cu", "space_group": "I4/mmm", "property": "magnetic ground state among collinear orders", "method": {"name": "r²SCAN", "program": "dft", "known_error": "On metals of V to Ni other than oxides and halides in our tests, it told rightly whether a magnet has a net moment or is an antiferromagnet in 82 of 96, made strong magnets' net moments 14% too large on average, and gave moments to 13 of 22 that have no magnetic order. Its competing phases and elements may have used any of our builds. Put on one zero, their energies agreed within 0.13 meV per atom in nine of ten, but about one magnetic run in fifty ended in another state."}, "notes": ["The moments are spins alone, and a site's is that within a sphere whose radius is about 0.4 of its atom's shortest bond.", "The values with spin–orbit coupling rest on a further run, with no atom moved and the spins started along c. All the others leave it out.", "Plain r²SCAN's moments in the antiferromagnetic metals that we tested were about right where the measured ones are large, but 1 to 2 μB too high where those are about 2 μB or less. Plain r²SCAN also gives moments, small or large, to many metals that have no magnetic order."], "caution": "Some of these results are doubtful; see the notes after them.", "values": {"magnetic_order": "antiferromagnetic", "kind_of_order_is_decided_in_this_method": true, "net_moment_μB_per_formula_unit": 0.0, "site_moments_μB": {"Mn": [3.97, -3.97], "Pt": [0.04, -0.04]}, "with_spin_orbit": {"sizes_of_spin_moments_μB": {"Mn": 3.94}}, "without_it_on_the_same_k_points": {"sizes_of_spin_moments_μB": {"Mn": 3.96}}, "list_of_orders": [{"order": "the ground state's order (spins opposed in half of the Mn–Mn pairs at 3.95 Å, half at 4.57 Å and 5/9 at 7.22 Å)", "energy_meV_per_magnetic_atom": -96}, {"order": "spins opposed in none of the Mn–Mn pairs at 3.95 Å, all at 4.57 Å and 8/9 at 7.22 Å", "energy_meV_per_magnetic_atom": -87}, {"order": "spins opposed in half of the Mn–Mn pairs at 3.95 Å, 3/4 at 4.57 Å and 2/9 at 7.22 Å", "energy_meV_per_magnetic_atom": -64}, {"order": "spins opposed in all of the Mn–Mn pairs at 3.95 Å, half at 4.57 Å and 4/9 at 7.22 Å", "energy_meV_per_magnetic_atom": -30}, {"order": "parallel spins", "energy_meV_per_magnetic_atom": 0}]}, "structure": {"cell": {"a": 3.929, "c": 7.295}, "sites": [["Mn", "2a", 0, 0, 0], ["Pt", "4d", 0, 0.5, 0.25], ["Cu", "2b", 0, 0, 0.5]], "relaxed_in": "r²SCAN", "starting_structure": "a calculated one from the Alexandria database"}, "ground_state": {"method": "r²SCAN", "program": "dft", "energy_above_hull_meV_per_atom": 0}, "notes_on_the_results": {"notes": ["By their coarse meshes of k-points, the list's energies can be several meV off.", "Spins are opposed in half of the Mn–Mn pairs at 3.93 Å and in half at 4.58 Å. The spins form alternating (101) layers, 3.5 Å apart.", "This is the lowest state found from six collinear starts. The list's distances and energies, per Mn, are from rougher runs with fewer k-points, on the structure relaxed from parallel spins. With the two compared states relaxed and with the full k-points, this state lies 97 meV per Mn below parallel spins. The list leaves out further states, from −13.3 up.", "By our own fit to the orders' energies, the couplings compete. So a non-collinear order, which this search leaves out, may be lower."]}}